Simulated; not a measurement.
{"formula": "ZrP2O6F2", "space_group": "P-3m1", "property": "infrared spectrum", "method": {"name": "r²SCAN+rVV10, from the harmonic vibrations at Γ and the Born charges, with the response to a field in r²SCAN", "program": "dft", "known_error": "In our tests of r²SCAN on 200 measured infrared and Raman lines of 41 crystals, half of the frequencies were within 1.6% and nine in ten within 7%, soft ones worst, but no intensity was compared with a measurement."}, "notes": ["By symmetry, the optical modes are 4A1g + 5Eg, seen in Raman spectra alone; 4A2u + 5Eu, seen in infrared spectra alone; and A1u + A2g, seen in neither.", "Only a few kinds of bond are examined in naming a mode's motion, so it may also stretch others.", "The lines are at their harmonic, transverse frequencies. Stability away from Γ wasn't calculated. Intensities are areas, averaged over directions and for a mole of the formula as it's written. A relative one has the largest as 100, and is null where symmetry forbids the line. Brackets give the direction of the field that is absorbed. Only the main shares of the kinetic energy are given.", "The remaining notes are on the crystal's structure and ground state.", "The gap in r²SCAN+rVV10 is typically 20 to 30% too narrow, by our tests."], "caution": "Some of these results are doubtful; see the notes after them.", "structure": {"cell": {"a": 5.464, "c": 5.695}, "sites": [["Zr", "1a", 0, 0, 0], ["P", "2d", "1/3", "2/3", 0.2771], ["O", "6i", 0.1796, 0.8204, 0.2067], ["F", "2d", "1/3", "2/3", 0.549]], "relaxed_in": "r²SCAN+rVV10", "starting_structure": "a calculated one, made by putting other elements into a structure from the Materials Project or the Crystallography Open Database and relaxing it with the learned potential PET-OMat"}, "values": {"infrared_active_lines": 9, "strongest_line_cm-1": 1099, "its_intensity_km_per_mol": 7162, "total_intensity_km_per_mol": 11068, "highest_polar_longitudinal_frequency_cm-1": 1291, "lines": [{"frequency_cm-1": 12, "symmetry": "Eg", "relative_intensity": null, "raman_active": true, "kinetic_energy": "O 78%", "motion": "turns PO₃F groups"}, {"frequency_cm-1": 69, "symmetry": "A2g", "relative_intensity": null, "raman_active": false, "kinetic_energy": "O 100%", "motion": "turns PO₃F groups"}, {"frequency_cm-1": 168, "symmetry": "Eu (⊥ c)", "relative_intensity": 0, "raman_active": false, "kinetic_energy": "O 51%, F 48%", "motion": "turns PO₃F groups"}, {"frequency_cm-1": 171, "symmetry": "A1u", "relative_intensity": null, "raman_active": false, "kinetic_energy": "O 100%", "motion": "turns PO₃F groups"}, {"frequency_cm-1": 201, "symmetry": "Eg", "relative_intensity": null, "raman_active": true, "kinetic_energy": "F 67%, O 19%", "motion": "shifts PO₃F groups"}, {"frequency_cm-1": 245, "symmetry": "Eu (⊥ c)", "relative_intensity": 21, "raman_active": false, "kinetic_energy": "Zr 60%, O 24%, F 16%"}, {"frequency_cm-1": 247, "symmetry": "A1g", "relative_intensity": null, "raman_active": true, "kinetic_energy": "O 38%, P 37%, F 25%", "motion": "shifts PO₃F groups"}, {"frequency_cm-1": 309, "symmetry": "A2u (∥ c)", "relative_intensity": 5, "raman_active": false, "kinetic_energy": "Zr 67%, O 16%"}, {"frequency_cm-1": 369, "symmetry": "Eu (⊥ c)", "relative_intensity": 4, "raman_active": false, "kinetic_energy": "O 84%, F 15%", "motion": "bends PO₃F groups"}, {"frequency_cm-1": 399, "symmetry": "Eg", "relative_intensity": null, "raman_active": true, "kinetic_energy": "O 90%", "motion": "bends PO₃F groups"}, {"frequency_cm-1": 474, "symmetry": "A2u (∥ c)", "relative_intensity": 4, "raman_active": false, "kinetic_energy": "O 56%, P 26%, F 18%", "motion": "bends PO₃F groups"}, {"frequency_cm-1": 514, "symmetry": "A1g", "relative_intensity": null, "raman_active": true, "kinetic_energy": "O 66%, F 19%, P 16%", "motion": "bends PO₃F groups"}, {"frequency_cm-1": 579, "symmetry": "Eg", "relative_intensity": null, "raman_active": true, "kinetic_energy": "O 52%, P 38%", "motion": "bends PO₃F groups"}, {"frequency_cm-1": 585, "symmetry": "Eu (⊥ c)", "relative_intensity": 0, "raman_active": false, "kinetic_energy": "O 49%, P 35%", "motion": "bends PO₃F groups"}, {"frequency_cm-1": 895, "symmetry": "A1g", "relative_intensity": null, "raman_active": true, "kinetic_energy": "F 56%, P 37%", "motion": "stretches P–F"}, {"frequency_cm-1": 896, "symmetry": "A2u (∥ c)", "relative_intensity": 8, "raman_active": false, "kinetic_energy": "F 58%, P 39%", "motion": "stretches P–F"}, {"frequency_cm-1": 1083, "symmetry": "A2u (∥ c)", "relative_intensity": 12, "raman_active": false, "kinetic_energy": "O 92%", "motion": "stretches P–O symmetrically"}, {"frequency_cm-1": 1099, "symmetry": "Eu (⊥ c)", "relative_intensity": 100, "raman_active": false, "kinetic_energy": "O 59%, P 41%", "motion": "stretches P–O antisymmetrically"}, {"frequency_cm-1": 1103, "symmetry": "Eg", "relative_intensity": null, "raman_active": true, "kinetic_energy": "O 61%, P 39%", "motion": "stretches P–O antisymmetrically"}, {"frequency_cm-1": 1153, "symmetry": "A1g", "relative_intensity": null, "raman_active": true, "kinetic_energy": "O 89%", "motion": "stretches P–O symmetrically"}]}, "ground_state": {"method": "r²SCAN+rVV10", "program": "dft", "energy_above_hull_meV_per_atom": 0, "magnetic_order": "none"}, "notes_on_the_results": {"notes": ["The Born charges, as means over directions and each element's atoms, are 5.57 for Zr, 4.19 for P, −2.00 for O and −0.99 for F. A line's dipole needn't follow from the mean Born charges, since their principal values run from −3.87 to −0.98 for O and from −1.59 to −0.69 for F.", "The lowest vibration at Γ, at 12 cm⁻¹, is too near zero to tell whether the crystal would distort.", "The remaining notes are on the crystal's structure and ground state.", "The crystal's relaxation moved far from the starting structure."]}, "run_times": {"this_property": ["r²SCAN+rVV10 finite-difference Γ-point phonons with their ground state (11 atoms, 72 k-points): 23 s on 16 vCPUs (AMD EPYC).", "r²SCAN DFPT permittivity and Born charges with their ground state (11 atoms, 72 k-points, further k-points of its own for the field's response): 13 s on 16 vCPUs (AMD EPYC).", "Together these used 9.6 vCPU-minutes."]}}